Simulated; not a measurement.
{"formula": "La2(SeO3)3", "space_group": "Pnma", "property": "band gap under pressure", "method": {"name": "r²SCAN, from cells of slightly less and more volume with the shape and atoms relaxed, at 0 K", "program": "dft", "known_error": "In our tests of r²SCAN on nine mostly stiff crystals without moments, the gap's dE/d ln V was on average 1.0 eV from the measured one and its dE/dP 7 meV per GPa, though a soft crystal's error per GPa can be many times that."}, "notes": ["The remaining notes are on the crystal's structure and ground state.", "The gap in r²SCAN is typically 20 to 30% too narrow, by our tests."], "caution": "Some of these results are doubtful; see the notes after them.", "values": {"gap_slope_with_pressure_meV_per_GPa": -3.9, "gap_slope_with_log_volume_eV": 0.24, "least_direct_gap_slope_with_log_volume_eV": 0.38, "hydrostatic_bulk_modulus_GPa": 61.1}, "structure": {"cell": {"a": 8.476, "b": 14.327, "c": 7.1}, "sites": [["La", "8d", 0.1987, 0.0639, 0.1813], ["Se", "4c", 0.4572, 0.25, 0.408], ["Se", "8d", 0.0478, 0.1245, 0.68], ["O", "4c", 0.1565, 0.25, 0.0682], ["O", "8d", 0.0572, 0.6557, 0.7618], ["O", "8d", 0.0745, 0.0403, 0.8508], ["O", "8d", 0.1149, 0.575, 0.413], ["O", "8d", 0.2004, 0.0974, 0.534]], "relaxed_in": "r²SCAN", "starting_structure": "a measured one from the Crystallography Open Database"}, "ground_state": {"method": "r²SCAN", "program": "dft", "energy_above_hull_meV_per_atom": 0, "band_gap_eV": 4.05, "magnetic_order": "none"}, "notes_on_the_results": {"notes": ["With 2% less and more volume (steps of 0.02 in ln V), and the shape and atoms relaxed, the pressure changes by +1.29 and −1.15 GPa, which is a bulk modulus of 61.1 GPa. Each 1% of volume changes a by 0.28%, b by 0.45% and c by 0.28%.", "The r²SCAN gap changes by −8 meV when squeezed and by +1 meV when stretched, so dE/d ln V is 0.24 eV and dE/dP is −3.9 meV per GPa. The two sides differ, so that slope is rough.", "The least direct gap changes by −11 meV when squeezed and by +4 meV when stretched, so its dE/d ln V is 0.38 eV and its dE/dP is −6.1 meV per GPa. The two sides differ, so that slope is rough.", "A slope of under 1 eV in the volume is within the method's error, so even its sign is unsure.", "The remaining notes are on the crystal's structure and ground state.", "Learned potentials relaxed some other structures of this formula and put them higher, and DFT didn't calculate them, so one may still be lower."]}, "run_times": {"this_property": ["r²SCAN relaxation in a fixed cell, 8 runs (56 atoms, 48 k-points): from 40 s (3 steps) to 97 s (4 steps) on 16 vCPUs, summing to 8.3 min.", "r²SCAN single point with band energies, 3 runs (56 atoms, 12 k-points, bands at 35 k-points): 20 to 41 s each on 16 vCPUs (AMD EPYC), summing to 91 s.", "Together these used 2.6 vCPU-hours."]}}